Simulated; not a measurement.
{"formula": "La3Zn2Sn", "space_group": "P-3m1", "property": "electric field gradients and quadrupole couplings", "method": {"name": "r²SCAN", "program": "dft", "known_error": "In our tests on 74 crystals, 83 quadrupole couplings of various elements lay typically 10% from the measured ones, and within 25% four times in five, though small ones can be far off."}, "notes": ["The gradients are for atoms at rest. Vzz is the tensor's principal value of largest size. A coupling is the size of eQVzz/h, for the isotope's tabulated quadrupole moment Q (Stone, IAEA, INDC(NDS)-0833, 2021). A site's number counts its element's sites in the structure's order.", "Spin–orbit coupling is left out, which can move the gradients at and beside Sn. In our tests it moved some heavy elements' by next to nothing, and Bi's in Bi₂Se₃ by over half."], "caution": "Some of these results are doubtful; see the notes after them.", "values": {"sites": {"La1": {"Vzz_1e21_V_per_m2": -0.55, "asymmetry": 0.0, "Vzz_axis": "along c (towards a neighbouring Zn)", "isotope": "139La", "quadrupole_coupling_size_MHz": 2.76, "highest_NQR_line_MHz": 0.592}, "La2": {"Vzz_1e21_V_per_m2": 0.94, "asymmetry": 0.0, "Vzz_axis": "along c (along its bonds to Sn and Zn)", "isotope": "139La", "quadrupole_coupling_size_MHz": 4.67, "highest_NQR_line_MHz": 1.0}, "La3": {"Vzz_1e21_V_per_m2": -0.59, "asymmetry": 0.0, "Vzz_axis": "along c (along its bonds to Sn and Zn)", "isotope": "139La", "quadrupole_coupling_size_MHz": 2.95, "highest_NQR_line_MHz": 0.633}, "Zn1": {"Vzz_1e21_V_per_m2": -0.33, "asymmetry": 0.0, "isotope": "67Zn", "quadrupole_coupling_size_MHz": 0.959, "highest_NQR_line_MHz": 0.288}, "Zn2": {"Vzz_1e21_V_per_m2": -0.82, "asymmetry": 0.0, "isotope": "67Zn", "quadrupole_coupling_size_MHz": 2.41, "highest_NQR_line_MHz": 0.722}, "Zn3": {"Vzz_1e21_V_per_m2": 1.34, "asymmetry": 0.0, "isotope": "67Zn", "quadrupole_coupling_size_MHz": 3.95, "highest_NQR_line_MHz": 1.19}, "Sn": {"Vzz_1e21_V_per_m2": 1.35, "asymmetry": 0.0}}}, "structure": {"cell": {"a": 5.402, "c": 13.413}, "sites": [["La", "2c", 0, 0, 0.2406], ["La", "2d", "1/3", "2/3", 0.0771], ["La", "2d", "1/3", "2/3", 0.5852], ["Zn", "1a", 0, 0, 0], ["Zn", "1b", 0, 0, 0.5], ["Zn", "2d", "1/3", "2/3", 0.8449], ["Sn", "2d", "1/3", "2/3", 0.3314]], "relaxed_in": "r²SCAN", "starting_structure": "a calculated one from the Alexandria database"}, "ground_state": {"method": "r²SCAN", "program": "dft", "energy_above_hull_meV_per_atom": 70, "magnetic_order": "none"}, "notes_on_the_results": {"notes": ["At Zn1, Zn2, Zn3 and Sn, a coarser mesh of k-points may change the gradient by up to a quarter, or by 0.04 × 10²¹ V/m² where it is small."]}, "run_times": {"this_property": ["r²SCAN single point with electric field gradients (12 atoms, 576 k-points): 17 s on 16 vCPUs (AMD EPYC).", "r²SCAN single point with electric field gradients (12 atoms, 243 k-points): 21 s on 4 vCPUs (AMD EPYC).", "Together these used 5.9 vCPU-minutes."]}}